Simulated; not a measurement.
{"material": "amorphous SiO₂/largely crystalline HfO₂ with an oxide layer of 75% Al and 25% Ce", "family": "dipole layers between amorphous silica and largely crystalline hafnia", "design": {"dopant": "Al", "codopant": "Ce", "share": 25}, "added_cations_1e14_per_cm2": {"Al": 5.44, "Ce": 1.81}, "method": "Learned potentials made this structure. NEP89 quenched the two films, and PET-MAD relaxed them, and then, with every mass set to 25 u, melted the middle of the stack at 5000 K, held it at 3200 K for 4.5 ps, cooled it to 1400 K in 9 ps and then to 100 K, and relaxed it. r²SCAN at 500 eV (PAW, Γ point, dipole correction) then relaxed it for up to 12 steps, towards 0.12 eV/Å. Atoms tagged 0 stayed where the potentials put them, and those tagged 2 moved as one body. The undoped stacks' and crystalline oxides' values were calculated beforehand in the DFT code, with the same PAW files. A threshold shift is the vacuum step of a blank, which is the same stack with a layer of HfO₂, less this stack's.", "check_against_measurements": "This method missed its check: for six elements, differences between mean shifts were 0.32 V off, where 0.25 was allowed and predicting no change gives 0.44. That supports a large change's direction, and not its size. The other quantities are unchecked. Measured with Al alone, in other stacks: +40 mV for each 10¹⁴/cm² (Suarez-Segovia et al., IEEE Electron Device Letters), and +0.12 V for 0.56 nm of its oxide (Zheng et al., IEEE Transactions on Electron Devices, 2022). No measured shift was compared for Ce.", "limits": "There is no silicon channel, gate metal or fixed charge, and the layer was put at the interface by hand. The potentials have no explicit long-range electrostatics. PET-MAD's energies favour large dipoles more than r²SCAN's do, so it probably exaggerates differences between layers. The slab's free faces can set its gap. The melt's height is fixed by an assumed volume for each oxide, which the added thickness mostly repeats.", "note": "This is one small glass. Its step scatters from glass to glass by 0.6 to 1.2 V, depending on the layer, so only the mean of many is a prediction. A state's shares are as the DFT code divides it among the atoms, and another division would give other shares.", "zero_of_the_shifts": "The blank only adds HfO₂ to HfO₂, which should shift nothing, yet its vacuum step lies 0.26 ± 0.05 V from that of the stack with no layer, for an unknown cause. So the zero of these shifts is unsure by about that much, and those from the blank were mostly more negative than the measured ones. This layer's mean shift is negative from the blank and positive from the stack with no layer, so the calculation doesn't show which way it moves a threshold.", "threshold_shift_of_all_cells_V": {"mean": -0.021, "standard_error": 0.073, "cells": 122, "mean_from_the_stack_with_no_layer": 0.248}, "r2SCAN": {"vacuum_step_hafnia_less_silica_eV": -0.403, "slab_gap_eV": 1.227, "highest_filled_state_shares": {"O": 0.96, "Si": 0.0, "Hf": 0.04, "Al": 0.0, "Ce": 0.0}, "lowest_empty_state_shares": {"O": 0.03, "Si": 0.0, "Hf": 0.0, "Al": 0.0, "Ce": 0.96}, "threshold_shift_V": -0.393, "largest_force_left_eV_per_angstrom": 0.064, "dopants": {"Al": {"effective_coordination_number": 4.0, "oxygen_bond_angstrom": 1.773, "share_of_its_oxygens_on_Si": 0.53, "share_of_its_oxygens_on_Hf": 0.32}, "Ce": {"effective_coordination_number": 5.4, "oxygen_bond_angstrom": 2.248, "share_of_its_oxygens_on_Si": 0.73, "share_of_its_oxygens_on_Hf": 0.27}}, "Si_O_Si_bridges": 39, "oxygens_on_one_Si": 18, "O_O_bonds": 0}, "structure_from_the_learned_potentials": {"cell_angstrom": [10.5, 10.5, 29.0], "elements": "O Si O O Si O O O Si O O O Si Si O O Si O O Si Si Si O O O O O O O Si Si O O Si O Si Si O Si O O O O O O O Si O O Si O Si O Si O Si O O O Si O O O Si O O Si Si O O O O O O Hf O O Hf O Hf O Hf O O Hf O O O O O O Hf O O Hf Hf O O Hf O Hf O O O O O O Hf Hf Hf O Hf O Hf Hf O Hf O O O O Hf O O O Hf Hf O O Hf O O O Hf O O Hf O O O Hf O O O O O O Al Ce Al O O O Al Al Al O O O O O O Al O Ce", "tags": "111010011110011110000000011011011100110100001000111110100110100100001011222122221211212122112121111122112111112221121122112212211222121112221221111111111111111111111", "positions_angstrom": [[2.011, 10.3, 12.003], [9.165, 0.414, 16.672], [5.98, 6.177, 9.304], [5.727, 4.44, 7.48], [7.619, 9.463, 14.672], [9.86, 3.636, 6.08], [4.069, 10.345, 7.818], [7.84, 7.827, 10.831], [1.974, 1.141, 11.19], [6.86, 3.765, 9.734], [7.819, 9.502, 13.04], [3.89, 1.062, 5.476], [5.192, 7.603, 6.264], [6.139, 2.773, 12.627], [1.263, 4.699, 10.188], [3.288, 5.649, 9.096], [1.661, 6.021, 9.385], [2.062, 2.992, 5.828], [9.553, 6.292, 6.238], [6.739, 4.906, 8.637], [4.602, 10.347, 6.273], [10.162, 10.208, 6.706], [0.714, 2.523, 8.016], [4.682, 3.587, 5.392], [3.867, 2.398, 7.734], [8.836, 9.961, 17.984], [3.745, 10.299, 14.351], [0.279, 1.008, 5.908], [8.716, 1.971, 9.355], [8.522, 8.67, 9.572], [3.622, 2.554, 6.115], [1.716, 7.293, 10.431], [5.186, 1.603, 13.25], [8.747, 8.667, 11.978], [6.201, 0.14, 6.441], [4.479, 6.776, 9.108], [3.125, 7.485, 11.25], [0.622, 1.428, 10.39], [4.22, 1.172, 8.76], [3.228, 1.326, 10.081], [7.399, 4.626, 5.504], [4.439, 8.884, 5.566], [8.222, 4.952, 7.951], [5.248, 6.187, 5.469], [5.806, 1.414, 9.3], [1.017, 6.368, 7.945], [5.783, 4.693, 5.887], [9.318, 7.638, 8.573], [3.185, 10.148, 16.785], [7.053, 5.237, 14.328], [6.73, 3.644, 13.877], [4.264, 1.336, 14.523], [8.162, 0.367, 15.391], [8.778, 4.847, 6.404], [5.785, 0.327, 18.003], [7.301, 9.563, 6.943], [8.658, 9.953, 6.165], [6.189, 6.072, 13.224], [3.084, 8.051, 12.75], [10.303, 7.266, 7.329], [7.165, 2.045, 11.579], [10.142, 0.188, 8.26], [4.367, 7.405, 7.634], [7.174, 2.194, 9.941], [7.586, 9.566, 8.546], [0.325, 8.695, 6.675], [10.347, 1.604, 9.027], [0.586, 2.57, 6.4], [8.605, 5.297, 14.624], [6.732, 8.081, 6.541], [9.362, 9.572, 10.691], [4.167, 8.028, 10.116], [8.75, 9.34, 21.594], [5.25, 6.617, 21.793], [1.751, 8.092, 23.179], [1.412, 8.38, 17.479], [3.492, 1.696, 23.603], [10.497, 0.255, 22.073], [5.244, 4.088, 21.596], [10.497, 5.504, 22.08], [10.082, 2.934, 19.5], [5.253, 8.091, 23.183], [7.07, 5.404, 20.037], [6.085, 9.297, 15.088], [6.998, 0.253, 22.08], [3.355, 8.076, 19.226], [6.996, 1.693, 23.608], [7.07, 4.565, 17.715], [0.0, 9.387, 23.546], [1.748, 6.617, 21.791], [7.355, 0.019, 20.034], [8.659, 4.401, 19.095], [1.747, 1.368, 21.787], [4.796, 3.016, 18.112], [8.744, 2.84, 23.184], [1.752, 9.299, 19.493], [8.577, 1.807, 17.378], [2.825, 4.596, 13.33], [6.434, 2.009, 17.448], [2.902, 2.25, 14.816], [1.745, 2.839, 23.18], [7.004, 9.387, 23.556], [0.206, 6.628, 15.718], [5.104, 3.649, 11.746], [3.5, 6.947, 23.603], [3.41, 10.5, 19.958], [3.445, 4.741, 20.017], [5.399, 4.354, 19.488], [8.902, 1.316, 19.427], [3.365, 6.929, 17.436], [10.497, 1.692, 23.604], [3.498, 5.504, 22.078], [8.749, 6.618, 21.792], [3.38, 3.213, 16.668], [1.513, 4.186, 19.444], [8.747, 1.37, 21.791], [0.072, 6.761, 17.905], [0.014, 8.09, 19.554], [3.502, 9.39, 23.554], [0.002, 6.945, 23.607], [0.032, 0.189, 19.966], [8.505, 8.718, 19.552], [5.256, 9.338, 21.598], [5.248, 1.366, 21.794], [6.628, 8.045, 19.382], [8.751, 8.091, 23.181], [6.998, 5.503, 22.081], [10.375, 5.45, 19.863], [1.158, 9.09, 14.654], [3.498, 0.254, 22.077], [6.988, 4.136, 23.557], [1.754, 9.338, 21.593], [1.998, 2.992, 17.96], [5.244, 2.841, 23.182], [5.131, 8.256, 17.355], [3.584, 7.708, 15.492], [5.083, 9.369, 19.23], [8.739, 4.09, 21.599], [7.002, 6.943, 23.608], [1.745, 4.088, 21.597], [6.648, 6.584, 17.528], [10.49, 4.135, 23.554], [3.493, 4.138, 23.554], [7.251, 2.706, 19.371], [5.06, 1.889, 15.843], [0.246, 0.374, 16.478], [9.814, 4.83, 17.363], [2.41, 9.482, 13.463], [4.213, 6.161, 14.041], [1.798, 3.268, 13.83], [3.848, 6.067, 11.599], [1.837, 5.82, 18.222], [6.216, 5.887, 15.629], [4.516, 9.245, 15.92], [1.558, 9.724, 16.299], [10.209, 7.901, 14.566], [2.039, 2.393, 12.25], [0.531, 3.743, 14.836], [8.684, 8.408, 15.301], [3.484, 5.097, 16.161], [9.861, 7.888, 12.842], [4.917, 5.939, 18.326], [10.032, 4.937, 15.57], [8.55, 7.04, 18.163], [3.21, 4.076, 11.09]]}, "structure_after_r2SCAN": {"cell_angstrom": [10.5, 10.5, 29.0], "elements": "O Si O O Si O O O Si O O O Si Si O O Si O O Si Si Si O O O O O O O Si Si O O Si O Si Si O Si O O O O O O O Si O O Si O Si O Si O Si O O O Si O O O Si O O Si Si O O O O O O Hf O O Hf O Hf O Hf O O Hf O O O O O O Hf O O Hf Hf O O Hf O Hf O O O O O O Hf Hf Hf O Hf O Hf Hf O Hf O O O O Hf O O O Hf Hf O O Hf O O O Hf O O Hf O O O Hf O O O O O O Al Ce Al O O O Al Al Al O O O O O O Al O Ce", "tags": "111010011110011110000000011011011100110100001000111110100110100100001011222122221211212122112121111122112111112221121122112212211222121112221221111111111111111111111", "positions_angstrom": [[1.98, 10.093, 11.93], [9.168, -0.041, 16.609], [5.986, 6.187, 9.285], [5.727, 4.44, 7.48], [7.557, 9.112, 14.622], [9.86, 3.636, 6.08], [4.069, 10.345, 7.818], [7.785, 7.733, 10.749], [1.965, 0.96, 11.149], [6.837, 3.759, 9.738], [7.792, 9.275, 13.01], [3.89, 1.062, 5.476], [5.192, 7.603, 6.264], [6.092, 2.486, 12.592], [1.291, 4.526, 10.035], [3.305, 5.621, 9.045], [1.674, 5.917, 9.341], [2.062, 2.992, 5.828], [9.553, 6.292, 6.238], [6.739, 4.906, 8.637], [4.602, 10.347, 6.273], [10.162, 10.208, 6.706], [0.714, 2.523, 8.016], [4.682, 3.587, 5.392], [3.867, 2.398, 7.734], [8.858, 9.48, 17.894], [3.669, 9.98, 14.271], [0.279, 1.008, 5.908], [8.724, 1.993, 9.322], [8.498, 8.637, 9.562], [3.622, 2.554, 6.115], [1.703, 7.095, 10.483], [5.227, 1.208, 13.113], [8.716, 8.465, 11.939], [6.201, 0.14, 6.441], [4.479, 6.776, 9.108], [3.131, 7.284, 11.26], [0.614, 1.327, 10.376], [4.22, 1.172, 8.76], [3.211, 1.227, 10.051], [7.399, 4.626, 5.504], [4.439, 8.884, 5.566], [8.222, 4.952, 7.951], [5.248, 6.187, 5.469], [5.799, 1.419, 9.278], [1.017, 6.368, 7.945], [5.783, 4.693, 5.887], [9.318, 7.638, 8.573], [3.17, 9.678, 16.739], [7.061, 4.887, 14.279], [6.601, 3.315, 13.9], [4.291, 0.963, 14.386], [8.033, -0.0, 15.421], [8.778, 4.847, 6.404], [5.824, -0.181, 17.867], [7.301, 9.563, 6.943], [8.658, 9.953, 6.165], [6.255, 5.741, 13.146], [3.066, 7.789, 12.762], [10.303, 7.266, 7.329], [7.195, 1.942, 11.524], [10.142, 0.188, 8.26], [4.367, 7.405, 7.634], [7.178, 2.187, 9.908], [7.586, 9.566, 8.546], [0.325, 8.695, 6.675], [10.347, 1.604, 9.027], [0.586, 2.57, 6.4], [8.623, 4.871, 14.478], [6.732, 8.081, 6.541], [9.354, 9.451, 10.723], [4.116, 7.967, 10.153], [8.773, 8.735, 21.484], [5.273, 6.012, 21.683], [1.774, 7.486, 23.069], [1.414, 7.891, 17.379], [3.515, 1.09, 23.492], [10.52, -0.35, 21.962], [5.266, 3.483, 21.486], [10.52, 4.899, 21.969], [10.13, 2.378, 19.389], [5.275, 7.485, 23.073], [7.106, 4.851, 19.897], [6.013, 8.901, 14.967], [7.021, -0.352, 21.97], [3.392, 7.554, 19.126], [7.019, 1.088, 23.498], [7.109, 4.038, 17.57], [0.023, 8.781, 23.436], [1.771, 6.012, 21.681], [7.344, -0.557, 19.924], [8.7, 3.841, 18.95], [1.77, 0.762, 21.677], [4.865, 2.5, 17.978], [8.767, 2.235, 23.074], [1.792, 8.772, 19.388], [8.646, 1.356, 17.336], [2.735, 4.435, 13.186], [6.496, 1.492, 17.298], [3.005, 1.991, 14.646], [1.768, 2.234, 23.07], [7.026, 8.782, 23.446], [0.152, 6.227, 15.605], [5.022, 3.367, 11.76], [3.523, 6.342, 23.492], [3.449, 9.959, 19.852], [3.465, 4.161, 19.9], [5.421, 3.794, 19.389], [8.912, 0.79, 19.373], [3.411, 6.423, 17.363], [10.52, 1.087, 23.494], [3.521, 4.899, 21.968], [8.772, 6.012, 21.682], [3.462, 2.78, 16.56], [1.539, 3.635, 19.319], [8.77, 0.765, 21.68], [0.113, 6.251, 17.814], [0.062, 7.536, 19.465], [3.525, 8.784, 23.444], [0.024, 6.339, 23.497], [0.031, -0.388, 19.861], [8.561, 8.184, 19.443], [5.278, 8.732, 21.488], [5.271, 0.761, 21.684], [6.672, 7.497, 19.276], [8.774, 7.486, 23.07], [7.02, 4.897, 21.971], [10.401, 4.89, 19.734], [1.127, 8.686, 14.56], [3.52, -0.352, 21.967], [7.011, 3.53, 23.447], [1.777, 8.733, 21.483], [2.055, 2.496, 17.806], [5.267, 2.236, 23.072], [5.171, 7.771, 17.278], [3.59, 7.295, 15.438], [5.154, 8.87, 19.142], [8.762, 3.484, 21.489], [7.025, 6.338, 23.498], [1.768, 3.483, 21.487], [6.679, 6.076, 17.526], [10.513, 3.53, 23.443], [3.516, 3.533, 23.444], [7.268, 2.163, 19.264], [5.095, 1.421, 15.722], [0.232, -0.105, 16.347], [9.841, 4.341, 17.232], [2.332, 9.22, 13.386], [4.264, 5.857, 13.958], [1.855, 3.033, 13.746], [3.926, 5.887, 11.524], [1.881, 5.291, 18.092], [6.266, 5.563, 15.568], [4.518, 8.823, 15.903], [1.557, 9.249, 16.224], [10.167, 7.525, 14.471], [2.085, 2.204, 12.182], [0.542, 3.358, 14.727], [8.656, 8.07, 15.201], [3.571, 4.652, 15.996], [9.795, 7.589, 12.747], [4.93, 5.4, 18.246], [10.025, 4.526, 15.457], [8.602, 6.554, 18.046], [3.19, 3.916, 11.0]]}, "run_times": ["melt and quench of 2 cells with the learned potential PET-MAD, 64 runs (165 atoms): 2,062 to 5,563 s each on 4 vCPUs (AMD EPYC, Intel Xeon).", "r²SCAN relaxation, 128 runs (165 atoms): 349 to 7,947 s each on 16 vCPUs (AMD EPYC, Intel Xeon).", "HSE06 single point, 4 runs (165 atoms): 695 to 924 s each on 16 vCPUs (AMD EPYC)."]}